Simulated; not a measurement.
{"formula": "SrMo2(PO4)3", "space_group": "P-1", "property": "orbital make-up of the electronic states", "method": {"name": "r²SCAN+U (U = 2.7 eV on Mo), with Löwdin's projections of the states", "program": "our DFT code", "known_error": "In our tests on eleven compounds of Cr to Ni, VASP's U, which acts on other orbitals than our DFT code's, gave the d states 1 to 9 points more of the valence edge, in one made the lowest empty state another band's, and moved the d states' centre up by up to 0.4 eV and the anion's p down by up to 0.6 in the five where those were compared, while another choice of orbitals often changes a share by 10 to 60% of itself."}, "notes": ["Our DFT code projects the states on free atoms' orbitals, made orthogonal by Löwdin's method, and our own script averages over energy, so counts and shares are approximate.", "A shell's centre is the mean energy of the middle 80% of its filled states, over all its element's atoms, and its marks are the means around their 10% and 90% points. Its count includes its share of the bonds, so a formally empty shell has one too.", "What a shell has below the lowest energy that is counted, as in the 2s bands of N, O and F, is left out, so its count can be short.", "Energies are from the valence-band top, and states are counted down to −12 eV. A shell may have gaps between its marks, so its centre is a mean and needn't be a level. Weight in a distant band can pull a mark far out, and the centre too.", "The U lowers the filled states of the shell that it acts on and raises the empty ones, so these figures depend on its size.", "The shares of the highest filled and the lowest empty state are means over any states that are degenerate with them. Those within 0.3 eV can differ, since a flatter band nearby can outweigh that state.", "The rest of the states lies in shells that aren't named, such as most elements' outer s, or in no orbital, as between the atoms. Most metals' empty p shells aren't projected on, so their neighbours' counts and shares take in part of that weight.", "The empty d shell of Sr is projected on for the shares, and not for the counts.", "The d shell of Sr is wide enough to take in part of the neighbours' states, so its weight in the filled states can be too high.", "The remaining notes are on the crystal's structure and ground state.", "The gap in r²SCAN+U may be too narrow, but a U on Mo or W can also open a gap in a crystal that is really a metal.", "r²SCAN+U can choose the wrong magnetic order, or give one to a crystal that really has none.", "With a U, an order of the d orbitals can distort a crystal far more than it really does."], "caution": "The crystal's structure or ground state is in some doubt; see the notes after the results.", "values": {"filled_shells": {"Mo 4d": {"electrons_per_atom": 3.8, "centre_eV": -3.3, "lower_mark_eV": -7.8, "upper_mark_eV": -0.2}, "P 3p": {"electrons_per_atom": 1.0, "centre_eV": -6.42, "lower_mark_eV": -7.7, "upper_mark_eV": -3.6}, "O 2p": {"electrons_per_atom": 5.0, "centre_eV": -4.23, "lower_mark_eV": -7.7, "upper_mark_eV": -1.9}}, "shares_within_0.3_eV_of_the_valence_band_top_percent": {"Mo 4d": 57, "O 2p": 38, "P 3p": 1, "Sr 4d": 1, "the rest": 3}, "shares_within_0.3_eV_of_the_conduction_band_bottom_percent": {"Mo 4d": 71, "O 2p": 23, "P 3p": 2, "Sr 4d": 1, "the rest": 4}, "shares_of_the_highest_filled_state_percent": {"Mo 4d": 57, "O 2p": 40, "P 3p": 1, "the rest": 3}, "shares_of_the_lowest_empty_state_percent": {"Mo 4d": 73, "O 2p": 20, "P 3p": 2, "Sr 4d": 1, "the rest": 4}, "other_spins_edge_below_the_valence_band_top_eV": 0.18, "other_spins_edge_above_the_conduction_band_bottom_eV": 1.13, "top_and_bottom_have_opposite_spins": true}, "structure": {"cell": {"a": 8.557, "b": 8.59, "c": 9.138, "alpha": 62.22, "beta": 89.88, "gamma": 60.33}, "sites": [["Sr", "1a", 0, 0, 0], ["Sr", "1f", 0.5, 0, 0.5], ["Mo", "2i", 0.1462, 0.7071, 0.4432], ["Mo", "2i", 0.3534, 0.2961, 0.0561], ["P", "2i", 0.039, 0.5019, 0.252], ["P", "2i", 0.2465, 0.7912, 0.7527], ["P", "2i", 0.459, 0.7875, 0.251], ["O", "2i", 0.0057, 0.3826, 0.4239], ["O", "2i", 0.1025, 0.0036, 0.7353], ["O", "2i", 0.1035, 0.6327, 0.2715], ["O", "2i", 0.1348, 0.3392, 0.9039], ["O", "2i", 0.1861, 0.807, 0.5848], ["O", "2i", 0.2019, 0.326, 0.2376], ["O", "2i", 0.2452, 0.6211, 0.9129], ["O", "2i", 0.2619, 0.8339, 0.2732], ["O", "2i", 0.389, 0.4143, 0.584], ["O", "2i", 0.4383, 0.7635, 0.7595], ["O", "2i", 0.4628, 0.7779, 0.0891], ["O", "2i", 0.4683, 0.9681, 0.2361]], "relaxed_in": "r²SCAN+U (U = 2.7 eV on Mo)", "starting_structure": "a calculated one from the Materials Cloud three-dimensional crystals database, as copied in the data set Massive Atomic Diversity"}, "ground_state": {"method": "r²SCAN+U", "program": "our DFT code", "energy_above_hull_meV_per_atom": 0, "magnetic_order": "ferrimagnetic"}, "notes_on_the_results": {"notes": ["The remaining notes are on the crystal's structure and ground state.", "The crystal's relaxation began in space group R-3c with 36 atoms in the primitive cell, and didn't keep that symmetry.", "Against the structure on which the magnetic orders were first compared, the lowest one's relaxation strains the crystal by up to 1.7% and shifts atoms by up to 0.31 Å.", "The electrons with a U may settle in several states, and this is the lowest that a search found in this cell."]}, "run_times": {"this_property": ["Our DFT code, r²SCAN+U single point with density of states, 2 runs (72 atoms, 48 k-points, 224-point k-mesh for the density of states, spin-polarised): 22 min each on 16 vCPUs (AMD EPYC).", "Of these, the runs added for the analysis of the shells (methods run: r²SCAN+U) used 5.8 vCPU-hours.", "Of these, the runs added for the analysis of the band edges (methods run: r²SCAN+U) used 5.8 vCPU-hours.", "A calculation may also rest on runs that weren't added for it."]}}